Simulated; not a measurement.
{"formula": "Sc8C3OSe3", "space_group": "R-3m", "property": "optical response and colour of a metal", "method": {"name": "r²SCAN", "program": "dft", "known_error": "In our tests on 21 metals, its reflectance near 633 nm missed the measured one by 4 percentage points in the median, but by 19 to 28 in copper, TiN and AuAl₂, and in an earlier test by 38 in VN."}, "notes": ["The spectrum is that of independent particles, without local fields or spin–orbit coupling. The free electrons' damping isn't calculated, but taken as 0.1 eV. The transitions between bands are smeared by 0.1 eV, and their lifetimes, which would smooth peaks and dips, are left out.", "A reflectance is a flat surface's at normal incidence, and the colour is that of its mirror reflection in daylight. They and ε are means over polarisations. The film is free-standing and has that mean ε, and the sunlight is AM1.5G. The sphere is far smaller than the wavelength, and a value for a range is a mean over photon energy.", "The lowest plasmon is taken as the first energy at which ε₁ rises through zero with an ε₂ under 2, or under 5 if that zero is sharp. The strongest peak of energy loss can lie far higher. Over 8 eV ε₁ often grazes zero, so the plasmon can be many eV wide, and another zero could have counted. Its energy hasn't been tested against measurement."], "structure": {"cell": {"a": 6.89, "c": 18.128}, "sites": [["Sc", "6c", 0, 0, 0.2325], ["Sc", "18h", 0.1616, 0.8384, 0.0997], ["C", "9d", 0.5, 0, 0.5], ["O", "3b", 0, 0, 0.5], ["Se", "9e", 0.5, 0, 0]], "relaxed_in": "r²SCAN", "starting_structure": "a calculated one from the Alexandria database"}, "values": {"unscreened_plasma_energy_of_free_electrons_eV": 2.59, "least_unscreened_plasma_energy_over_polarisations_eV": 1.73, "polarisation_of_plasmon_and_onset": "across c", "lowest_plasmon_eV": 18.02, "interband_onset_eV": null, "reflectance_percent": {"450 nm": 37, "550 nm": 34, "633 nm": 32, "650 nm": 30}, "permittivity_at_633_nm": {"ε1": 10, "ε2": 6.7}, "interband_ε2": {"0.5 eV": 43, "0.75 eV": 11, "1 eV": 6.2, "1.25 eV": 3.1, "1.5 eV": 4.0, "2 eV": 7.3, "3 eV": 7.8, "5 eV": 8.2}, "colour_CIELAB": {"L*": 65, "a*": -1, "b*": -2, "C*": 2}, "sunlight_absorbed_by_an_opaque_piece_percent": 64, "daylight_through_a_10_nm_film_percent": 43, "width_of_hyperbolic_range_eV": 0.0, "absorption_of_a_small_sphere_in_water_um2_per_um3": {"400 to 700 nm": 13, "700 to 1350 nm": 10}, "mean_interband_ε2_from_800_to_2500_nm": 10}, "ground_state": {"method": "r²SCAN", "program": "dft", "energy_above_hull_meV_per_atom": 50, "magnetic_order": "none"}, "notes_on_the_results": {"notes": ["The free electrons' plasma energy is 2.59 eV (2.9 across c and 1.7 along c). The plasmon is given for light polarised across c, where the crystal conducts best. That polarisation's ε₁ first rises through zero at 1.25 eV, but with an ε₂ of 4.0 that is too damped to count as a plasmon. With such a loss a zero counts only if its width is under a fifth of its energy, and this one's width is 0.28 eV, which depends on the assumed damping. The lowest zero that is sharp, or has little loss, is the plasmon at 18.02 eV.", "Up to 8 eV, the mean ε₂ of the transitions between bands has local peaks of 44 at 0.4 eV, 10 at 2.7 eV and 8.8 at 5.4 eV. For light polarised across c, the ε₂ of the transitions between bands is already over 1 at 0.3 eV, the lowest energy that is looked at, so no onset is given. A clear window, in which it stays under 1 just above the plasmon, is looked for only where the plasmon lies under 5 eV.", "At 633 nm, by axis, ε is 7.9 + 5.2i across c and 14 + 9.8i along c. Depending on the polarisation, it reflects 28% across c and 40% along c, a contrast of 12 points.", "Between 0.5 and 5 eV, a small sphere of it in water absorbs with its most prominent peak at 1.17 eV, where its cross-section for each volume is 18 μm² per μm³ and ε is −2.4 + 4.6i for the polarisation that absorbs most. By 5 eV that cross-section has risen further, to 37. The sphere's plasmon needs ε₁ near −3.5 and a small ε₂.", "From 6.09 eV to 6.68 eV, ε₁ is negative for one polarisation and positive for another, and that is the widest of several such stretches. But to count as hyperbolic it has to be larger in size than ε₂ in both, and no such range is 0.05 eV wide. Within that stretch it comes nearest at 6.61 eV, where ε is −0.39 + 4.9i across c and 0.47 + 6.1i along c."]}, "run_times": {"this_property": ["r²SCAN single point with independent-particle optics (15 atoms, 320 k-points, 193 bands, k·p interpolation between the k-points): 2.5 min on 4 vCPUs (AMD EPYC)."]}}